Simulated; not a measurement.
{"formula": "Cu2InGaTe2Se2", "space_group": "C2", "property": "point defect", "of": {"defect": "N on Se's site"}, "method": {"name": "HSE06 supercell at one k-point, with the atoms held where r²SCAN+rVV10 left them after a search in PBEsol, and corrected for its size", "program": "VASP 6.6.1, with our DFT code for the band gap and the permittivities, and pydefect 0.10.1 for the correction", "known_error": "Only two deep acceptors' levels were checked, which were 0.06 and 0.13 eV deeper than measured."}, "notes": ["Charges from +1 to −1 were calculated, in a supercell of 48 atoms whose images lie 11.0 Å apart. There, at one mean-value k-point, away from Γ, VASP relaxed eight defect structures with PBEsol, and then, with r²SCAN+rVV10, the best at each charge that the defect held. A relaxation stops, often at its first step in the second functional, once it is predicted to gain under 4 meV more in the first or 8 meV in the second, and that gain is counted. One that runs out of steps may have up to 50 meV left. The size correction (after Kumagai and Oba) uses a static permittivity of 12.0 to 12.6 by axis, from our DFT code's perturbation theory with r²SCAN. That functional gives this crystal a direct gap of only 0.38 eV, so the permittivity is a rough one, from a coarse k-mesh that avoids the points of high symmetry.", "Only the nearest neighbours are listed, so longer bonds may be left out.", "A shallow level's depth isn't the hybrid's own, since the model takes its mass and permittivity from the study in r²SCAN.", "The remaining notes are on the crystal's structure and ground state.", "r²SCAN+rVV10 puts Cu's and Ag's filled d levels too high, so such a compound's gap is typically 0.6 to 1.1 eV too narrow, and can close.", "With spin–orbit coupling a gap in r²SCAN+rVV10 is usually too narrow, so it needn't be nearer the real one than the gap without."], "structure": {"cell": {"a": 8.336, "b": 11.744, "c": 5.893, "beta": 134.89}, "sites": [["Cu", "2a", 0, 0, 0], ["Cu", "2b", 0, 0.2748, 0.5], ["In", "2a", 0, 0.5055, 0], ["Ga", "2b", 0, 0.769, 0.5], ["Te", "4c", 0.2236, 0.1433, 0.9858], ["Se", "4c", 0.2354, 0.8826, 0.4725]], "relaxed_in": "r²SCAN+rVV10", "starting_structure": "a calculated one from the Materials Project"}, "values": {"host_band_gap_eV": 0.97, "stable_charges": [0, -1], "transition_levels": [{"charges": "0/-1", "above_valence_band_eV": 0.03, "below_conduction_band_eV": 0.94, "kind": "shallow acceptor"}]}, "ground_state": {"method": "r²SCAN+rVV10", "program": "our DFT code", "energy_above_hull_meV_per_atom": 34, "magnetic_order": "none"}, "notes_on_the_results": {"notes": ["VASP then ran HSE06 on two of the defect's structures and on the perfect cell, with the atoms held. Those are the states that were stable in r²SCAN or might become so, and the hybrid hasn't tested any other charge. The valence-band top is the perfect cell's highest level, moved by r²SCAN's step from its k-point to the true top, and the gap of 1.0 eV is HSE06's by our DFT code. These values leave out spin–orbit coupling, which narrows the ground state's gap by 0.11 eV.", "As the Fermi level rises through the gap, the defect's charge goes from 0 to −1. (0/−1) is shallow: no deeper state of its hole was found, and a hydrogen-like model with a calculated band mass of 0.35 free-electron masses binds it by roughly 0.031 eV. No positive state was found to be stable in the gap.", "Counting from the valence-band top, the study from r²SCAN+rVV10's energies, in the same gap, has (0/−1) shallow, about 0.031 eV from the valence-band top by a hydrogen-like model.", "At a charge of −1, it has 1 Ga at 1.91 Å, 2 Cu at 1.92 to 1.96 Å and 1 In at 2.14 Å, where Se had 2 Cu at 2.41 to 2.45 Å, 1 Ga at 2.47 Å and 1 In at 2.63 Å, and lies 0.4 Å off the site, and one Cu atom has moved 1.0 Å towards the defect's site."]}, "run_times": {"this_property": ["Our DFT code, r²SCAN single point, 2 runs (8 atoms): 21 s (48 k-points) and 23 s (200 k-points) on 4 vCPUs.", "Our DFT code, r²SCAN single point with band energies (8 atoms, 128 k-points, bands at 180 k-points): 18 s on 16 vCPUs (AMD EPYC).", "Our DFT code, r²SCAN single point with band energies, 2 runs (8 atoms): 15 s (128 k-points, bands at 5 k-points) and 19 s (112 k-points, bands at 4 k-points) on 4 vCPUs.", "Our DFT code, HSE06 single point with band energies (8 atoms, 75 k-points, bands at 2 k-points): 2.3 min on 16 vCPUs (AMD EPYC).", "Our DFT code, HSE06 single point (8 atoms, 75 k-points): 77 s on 16 vCPUs (AMD EPYC).", "Our DFT code, r²SCAN DFPT permittivity and Born charges with their ground state (8 atoms, 45 k-points): 8.3 min on 4 vCPUs (Intel Xeon 6975P-C).", "Our DFT code, r²SCAN DFPT Γ-point phonons with their ground state (8 atoms, 45 k-points): 45 min on 4 vCPUs (Intel Xeon 6975P-C).", "pydefect, finite-size charge corrections, 8 runs: 2 s each on 4 vCPUs (AMD EPYC), summing to 16 s.", "Its runs, timed or not, include those on the perfect crystal, and the semilocal search for the defect's structures."]}}